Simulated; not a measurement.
{"material": "amorphous Al₀.₅Zr₀.₅O₁.₂₇N₀.₃₂ on monolayer MoTe₂", "family": "amorphous insulators on monolayer channels", "design": {"channel": "MoTe2", "host": "Al", "guest": "Zr", "share": 0.5, "nitrogen": 0.2}, "what": "one periodic stack of amorphous Al₀.₅Zr₀.₅O₁.₂₇N₀.₃₂ and monolayer MoTe₂, with two interfaces", "formula": "Al30Mo12Zr30H8N20O79Te24", "method": "A stack is periodic, with one perfect trigonal prismatic sheet of 12 formula units between the two faces of a film of the insulator. The film was melted and quenched alone by the learned potential PET-MAD, with every mass set to 25 u, and four hydrogens on each face, which extra anions balance (two H₂O in an oxide). Restraints kept it within 21 Å, the anions apart, and each hydrogen on an anion near its face. That potential, with D3's dispersion, laid the sheet on the film and set the stack's height. Then r²SCAN+rVV10 relaxed its atoms for up to about eight steps at Γ, and r²SCAN at one other k-point lined up the sheet and the film's middle by the potentials at their atoms. The insulator's edges are medians over 6 cells of the glass alone, which PET-MAD quenched and r²SCAN relaxed. They are from PBE0 with 1/ε∞ of exact exchange, in one snapshot of PET-MAD's zero-point and 300 K vibrations. The sheet is cut from the 2H crystal, as r²SCAN+rVV10 relaxes that. Its edges are the free sheet's in HSE06, each moved as spin–orbit coupling moves r²SCAN's. The code is our DFT code, but for the crystal, the spin–orbit shifts and the glass's ε∞, which are VASP's.", "check_against_measurements": {"summary": "This method failed its check, against 20 barriers for holes by photoemission on MoS₂ and WS₂ of one or more layers. A change of insulator was 1.31 eV off (root mean square), where 0.5 was allowed and predicting no change gives 1.28. The values were 1.0 eV off, and the worst, one each of TiO₂ and ZnO, 2.5 eV. Three changes of channel on silica were 0.95 eV off, against 0.57. Six conduction edges by internal photoemission were from 0.4 eV too low to 1.4 eV too high. These figures are from before hydrogen was tethered to the anions in the melt. The channel's gap, which the barrier for electrons subtracts, is unchecked, as are the density, the permittivity and the bonds.", "properties": {}}, "caveats": ["The barriers rest on the dipoles of the film's faces, which the potential and the assumed amount of hydrogen set, and the standard errors leave that out. The potential feels no long-range field, and nothing keeps a film unpolarised. So a stack's barriers are for the film's middle, between faces whose own can differ by 2 eV. An insulator that is grown on a sheet may meet it quite differently, and its screening of the sheet's gap isn't included.", "A stack has a gap if r²SCAN gives it over 0.3 eV at its one k-point. The others are averaged in, and the mean is unsound if they are the majority.", "By our own rule, a cell is partly crystallised if its cations' strongest Bragg peak is over half a perfect crystal's. Glassy ones have 0.15 to 0.4 of it, and some lie between.", "The hybrid's gaps of these glasses can miss those of real films by about 2 eV either way. Silica's is 9.9 eV against a measured 8.9 (Afanas'ev and Stesmans, 2000).", "The quick quench leaves defects in some films, such as molecules of water, or silicon with under four anions."], "this_stack": {"electron_barrier_ev": 1.096, "hole_barrier_ev": 2.45, "r2scan_gap_at_one_k_point_ev": 1.524}, "mean_of_all_stacks": {"electron_barrier_ev": 1.248, "hole_barrier_ev": 2.3, "percent_with_a_gap": 93.75}, "partly_crystallised": false, "strongest_bragg_peak_of_the_cations": 0.205, "closest_pair_across_without_hydrogen": {"atoms": "Te–Al", "angstrom": 2.98}, "hydrogens_on_no_anion": 0, "oxygens_with_two_or_more_hydrogens": 0, "quench_ps": 15.0, "structure_from_learned_potential": {"lattice_angstrom": [[12.271, 0.0, 0.0], [-6.135, 10.627, 0.0], [0.0, 0.0, 25.313]], "sites_fractional": [["Mo", 0.1808, 0.7067, 0.062], ["Te", 0.8475, 0.3733, 0.9905], ["Te", 0.848, 0.3755, 0.1295], ["Mo", 0.3477, 0.0402, 0.0618], ["Te", 0.0157, 0.7081, 0.9908], ["Te", 0.0145, 0.7066, 0.1333], ["Mo", 0.1823, 0.2069, 0.0612], ["Te", 0.848, 0.8726, 0.9912], ["Te", 0.8488, 0.8752, 0.1341], ["Mo", 0.3489, 0.5418, 0.0618], ["Te", 0.0151, 0.2063, 0.9903], ["Te", 0.0154, 0.2077, 0.1314], ["Mo", 0.5144, 0.8733, 0.0618], ["Te", 0.1821, 0.5412, 0.9905], ["Te", 0.1811, 0.5398, 0.1327], ["Mo", 0.5156, 0.3744, 0.062], ["Te", 0.1809, 0.0389, 0.9908], ["Te", 0.1818, 0.041, 0.1329], ["Mo", 0.6815, 0.7084, 0.0629], ["Te", 0.3493, 0.3748, 0.9908], ["Te", 0.3485, 0.3742, 0.1323], ["Mo", 0.8482, 0.0398, 0.0614], ["Te", 0.5155, 0.7073, 0.9907], ["Te", 0.5144, 0.7079, 0.1335], ["Mo", 0.6803, 0.2058, 0.0613], ["Te", 0.3467, 0.8726, 0.991], ["Te", 0.3476, 0.8734, 0.1327], ["Mo", 0.849, 0.5428, 0.0613], ["Te", 0.5147, 0.2069, 0.9905], ["Te", 0.515, 0.2069, 0.1325], ["Mo", 0.0147, 0.8735, 0.0624], ["Te", 0.6827, 0.5428, 0.992], ["Te", 0.6822, 0.5409, 0.1332], ["Mo", 0.016, 0.3742, 0.0609], ["Te", 0.6813, 0.0397, 0.9906], ["Te", 0.6816, 0.0398, 0.1323], ["Al", 0.4496, 0.0018, 0.3135], ["Al", 0.1051, 0.4298, 0.2752], ["O", 0.5207, 0.1341, 0.27], ["O", 0.4896, 0.7682, 0.5348], ["Zr", 0.3489, 0.7621, 0.7213], ["O", 0.5977, 0.4674, 0.8693], ["O", 0.6399, 0.7717, 0.8358], ["O", 0.1819, 0.1584, 0.7016], ["O", 0.389, 0.14, 0.5197], ["O", 0.5904, 0.7339, 0.6418], ["O", 0.554, 0.8202, 0.7347], ["O", 0.7932, 0.1416, 0.362], ["O", 0.952, 0.154, 0.745], ["N", 0.0443, 0.2932, 0.3244], ["Zr", 0.0256, 0.3435, 0.7418], ["O", 0.7471, 0.2224, 0.2363], ["Al", 0.0814, 0.6921, 0.6915], ["O", 0.2371, 0.5755, 0.5375], ["Al", 0.3558, 0.4877, 0.3111], ["Zr", 0.9634, 0.2758, 0.6149], ["Zr", 0.6816, 0.9219, 0.3553], ["O", 0.2951, 0.8568, 0.5307], ["Zr", 0.5406, 0.8534, 0.6096], ["N", 0.6154, 0.3815, 0.3323], ["O", 0.8576, 0.5557, 0.3688], ["Zr", 0.8992, 0.5257, 0.4437], ["O", 0.1725, 0.3754, 0.4325], ["Zr", 0.6524, 0.1185, 0.4262], ["Zr", 0.9153, 0.9703, 0.5747], ["N", 0.0066, 0.1241, 0.6226], ["Al", 0.2655, 0.8357, 0.6002], ["Zr", 0.4353, 0.2544, 0.3324], ["N", 0.5418, 0.5344, 0.4083], ["N", 0.4727, 0.9694, 0.8541], ["Al", 0.9575, 0.7593, 0.6138], ["Al", 0.7065, 0.4701, 0.6249], ["Al", 0.6558, 0.8267, 0.4936], ["N", 0.7644, 0.969, 0.2843], ["O", 0.8735, 0.536, 0.2505], ["O", 0.6824, 0.0464, 0.7933], ["Zr", 0.4909, 0.063, 0.6763], ["Al", 0.1873, 0.9663, 0.3562], ["O", 0.1221, 0.825, 0.8293], ["Zr", 0.413, 0.5716, 0.5362], ["O", 0.7381, 0.4453, 0.6921], ["O", 0.9986, 0.1065, 0.2575], ["O", 0.862, 0.3549, 0.3162], ["O", 0.6028, 0.734, 0.3473], ["N", 0.6544, 0.6409, 0.7263], ["O", 0.8879, 0.3773, 0.77], ["O", 0.3679, 0.5198, 0.6118], ["O", 0.1116, 0.0515, 0.3367], ["Zr", 0.2995, 0.9082, 0.8079], ["O", 0.1515, 0.5986, 0.7008], ["Al", 0.7808, 0.5904, 0.7293], ["Al", 0.1485, 0.7974, 0.4251], ["O", 0.6063, 0.6657, 0.5131], ["N", 0.0426, 0.467, 0.6055], ["N", 0.3517, 0.7653, 0.6332], ["Al", 0.17, 0.2346, 0.6438], ["Zr", 0.3518, 0.212, 0.7366], ["O", 0.9808, 0.3508, 0.2309], ["Zr", 0.9879, 0.0168, 0.7053], ["N", 0.8627, 0.2632, 0.6805], ["O", 0.3668, 0.5701, 0.4566], ["O", 0.8103, 0.8419, 0.4725], ["O", 0.2069, 0.9685, 0.4296], ["O", 0.9108, 0.4388, 0.5127], ["Zr", 0.5604, 0.1307, 0.8022], ["O", 0.9669, 0.1735, 0.432], ["O", 0.5443, 0.7969, 0.4355], ["O", 0.4665, 0.9978, 0.4621], ["Al", 0.7624, 0.3939, 0.3502], ["O", 0.8195, 0.7273, 0.3179], ["Zr", 0.1539, 0.2166, 0.2977], ["O", 0.0631, 0.3165, 0.5311], ["O", 0.6686, 0.1973, 0.4972], ["O", 0.9839, 0.0624, 0.5062], ["Al", 0.8758, 0.0068, 0.4471], ["O", 0.4309, 0.395, 0.7307], ["Zr", 0.2499, 0.7123, 0.334], ["O", 0.2384, 0.4132, 0.2623], ["N", 0.3471, 0.727, 0.8014], ["O", 0.3576, 0.5857, 0.7141], ["Zr", 0.2177, 0.5476, 0.6349], ["O", 0.2203, 0.2072, 0.4713], ["O", 0.5537, 0.4547, 0.6237], ["O", 0.2917, 0.2654, 0.6012], ["O", 0.1072, 0.7635, 0.6253], ["Zr", 0.5436, 0.8565, 0.8128], ["N", 0.7227, 0.0127, 0.4628], ["O", 0.3725, 0.0005, 0.6095], ["O", 0.318, 0.3402, 0.3488], ["N", 0.3276, 0.5885, 0.3573], ["O", 0.9506, 0.8867, 0.6438], ["Zr", 0.96, 0.3055, 0.3896], ["Al", 0.8641, 0.3902, 0.2468], ["O", 0.6454, 0.1949, 0.7267], ["Zr", 0.6009, 0.6039, 0.8101], ["N", 0.3865, 0.1182, 0.797], ["O", 0.3201, 0.2239, 0.2614], ["Al", 0.4835, 0.6535, 0.398], ["Zr", 0.759, 0.0851, 0.7202], ["O", 0.0474, 0.4927, 0.4214], ["O", 0.7312, 0.9346, 0.5594], ["Zr", 0.8621, 0.1655, 0.2819], ["N", 0.251, 0.7219, 0.4237], ["Zr", 0.6422, 0.5752, 0.3367], ["Al", 0.0479, 0.8079, 0.768], ["O", 0.8683, 0.5389, 0.8902], ["N", 0.947, 0.6851, 0.7216], ["O", 0.3474, 0.0548, 0.3378], ["Al", 0.2221, 0.5427, 0.4219], ["O", 0.7822, 0.3317, 0.4127], ["O", 0.5019, 0.5196, 0.2879], ["N", 0.457, 0.4215, 0.5092], ["Al", 0.6647, 0.7871, 0.7041], ["N", 0.4391, 0.9596, 0.7424], ["Al", 0.8804, 0.7478, 0.4901], ["O", 0.5556, 0.0038, 0.3605], ["O", 0.9517, 0.8228, 0.5497], ["Al", 0.7673, 0.314, 0.5417], ["O", 0.8293, 0.613, 0.6103], ["O", 0.4026, 0.2354, 0.4133], ["Al", 0.7875, 0.3406, 0.7143], ["Zr", 0.9119, 0.9277, 0.3002], ["N", 0.0076, 0.8509, 0.2572], ["O", 0.7442, 0.5503, 0.7963], ["O", 0.424, 0.5333, 0.8168], ["O", 0.3704, 0.8497, 0.2907], ["Zr", 0.9595, 0.688, 0.2978], ["N", 0.1235, 0.7935, 0.3515], ["Al", 0.6078, 0.5456, 0.4753], ["O", 0.4419, 0.1964, 0.6772], ["Zr", 0.3483, 0.3773, 0.4323], ["Zr", 0.3963, 0.8138, 0.4748], ["Zr", 0.4489, 0.3066, 0.5695], ["Zr", 0.4833, 0.5327, 0.6785], ["O", 0.026, 0.9356, 0.7603], ["Al", 0.0705, 0.4639, 0.5357], ["O", 0.1955, 0.8193, 0.7332], ["Al", 0.3128, 0.5597, 0.7866], ["O", 0.6661, 0.3466, 0.5789], ["O", 0.7679, 0.5811, 0.4777], ["O", 0.7047, 0.3076, 0.8339], ["O", 0.1634, 0.4309, 0.79], ["O", 0.6257, 0.0109, 0.658], ["Al", 0.4267, 0.0214, 0.5364], ["Al", 0.7062, 0.0679, 0.5306], ["Al", 0.0857, 0.2273, 0.4824], ["O", 0.1206, 0.5766, 0.29], ["O", 0.5528, 0.9981, 0.5575], ["O", 0.8087, 0.2035, 0.5674], ["O", 0.0021, 0.7204, 0.4594], ["Al", 0.7374, 0.4626, 0.851], ["O", 0.7932, 0.9387, 0.7026], ["O", 0.8572, 0.95, 0.3786], ["O", 0.1397, 0.3566, 0.6684], ["Al", 0.3004, 0.1208, 0.4602], ["H", 0.6587, 0.1881, 0.2485], ["H", 0.3574, 0.2848, 0.2332], ["H", 0.4752, 0.1251, 0.2376], ["H", 0.0867, 0.9082, 0.2363], ["H", 0.7874, 0.3293, 0.8142], ["H", 0.5349, 0.4265, 0.8961], ["H", 0.9406, 0.6108, 0.8752], ["H", 0.4743, 0.9765, 0.8942]]}, "structure_after_r2scan": {"lattice_angstrom": [[12.271, 0.0, 0.0], [-6.135, 10.627, 0.0], [0.0, 0.0, 25.313]], "sites_fractional": [["Mo", 0.1931, 0.7172, 0.0608], ["Te", 0.8649, 0.3889, 0.9913], ["Te", 0.8645, 0.3906, 0.127], ["Mo", 0.3645, 0.0599, 0.0603], ["Te", 0.0323, 0.723, 0.9883], ["Te", 0.0321, 0.7226, 0.133], ["Mo", 0.1959, 0.2183, 0.0595], ["Te", 0.8652, 0.8884, 0.9907], ["Te", 0.8658, 0.8907, 0.1305], ["Mo", 0.3655, 0.5604, 0.0607], ["Te", 0.0329, 0.2229, 0.9878], ["Te", 0.0335, 0.2224, 0.1311], ["Mo", 0.5351, 0.8879, 0.0603], ["Te", 0.1989, 0.5561, 0.9883], ["Te", 0.198, 0.5549, 0.1328], ["Mo", 0.5372, 0.3904, 0.0606], ["Te", 0.1979, 0.0543, 0.988], ["Te", 0.1982, 0.0558, 0.1321], ["Mo", 0.6942, 0.7207, 0.0613], ["Te", 0.3671, 0.3906, 0.9908], ["Te", 0.366, 0.3889, 0.1296], ["Mo", 0.866, 0.0595, 0.0596], ["Te", 0.5315, 0.7223, 0.9885], ["Te", 0.5308, 0.7229, 0.1333], ["Mo", 0.6933, 0.2163, 0.0602], ["Te", 0.3631, 0.8878, 0.992], ["Te", 0.3645, 0.8889, 0.1301], ["Mo", 0.8663, 0.5628, 0.0604], ["Te", 0.532, 0.2227, 0.9885], ["Te", 0.532, 0.2225, 0.1318], ["Mo", 0.0357, 0.8886, 0.0607], ["Te", 0.7007, 0.5599, 0.9902], ["Te", 0.6993, 0.5577, 0.1331], ["Mo", 0.0373, 0.3892, 0.0601], ["Te", 0.698, 0.0546, 0.988], ["Te", 0.6986, 0.0536, 0.1315], ["Al", 0.4463, 0.0009, 0.3135], ["Al", 0.1013, 0.4285, 0.2749], ["O", 0.5182, 0.1332, 0.27], ["O", 0.4863, 0.7649, 0.5352], ["Zr", 0.3424, 0.7559, 0.7231], ["O", 0.5934, 0.4596, 0.8705], ["O", 0.6318, 0.7616, 0.8349], ["O", 0.1794, 0.1564, 0.7017], ["O", 0.3859, 0.1367, 0.5198], ["O", 0.5876, 0.731, 0.6426], ["O", 0.5508, 0.8173, 0.7352], ["O", 0.7914, 0.1391, 0.3634], ["O", 0.948, 0.1516, 0.7447], ["N", 0.0411, 0.2923, 0.3244], ["Zr", 0.0219, 0.342, 0.7416], ["O", 0.7435, 0.2197, 0.2347], ["Al", 0.0759, 0.6867, 0.6926], ["O", 0.2318, 0.5701, 0.5391], ["Al", 0.3515, 0.4851, 0.311], ["Zr", 0.9589, 0.2711, 0.6158], ["Zr", 0.676, 0.9187, 0.3552], ["O", 0.2921, 0.8535, 0.5315], ["Zr", 0.5368, 0.85, 0.6106], ["N", 0.6132, 0.379, 0.3337], ["O", 0.8576, 0.5525, 0.3683], ["Zr", 0.8968, 0.5226, 0.4436], ["O", 0.1674, 0.3727, 0.4325], ["Zr", 0.6522, 0.1163, 0.4264], ["Zr", 0.9115, 0.9651, 0.5747], ["N", 0.0032, 0.1198, 0.6227], ["Al", 0.2623, 0.8333, 0.6012], ["Zr", 0.4326, 0.2554, 0.3316], ["N", 0.5361, 0.5309, 0.4087], ["N", 0.4676, 0.9638, 0.8537], ["Al", 0.9547, 0.7564, 0.6138], ["Al", 0.7027, 0.4668, 0.6246], ["Al", 0.6521, 0.8237, 0.4942], ["N", 0.7589, 0.9667, 0.2852], ["O", 0.8696, 0.5327, 0.2512], ["O", 0.6774, 0.0417, 0.7936], ["Zr", 0.486, 0.0597, 0.6778], ["Al", 0.1849, 0.9656, 0.3558], ["O", 0.1207, 0.8263, 0.8299], ["Zr", 0.4096, 0.5685, 0.536], ["O", 0.7334, 0.4405, 0.6916], ["O", 0.992, 0.104, 0.259], ["O", 0.8571, 0.3484, 0.3149], ["O", 0.598, 0.7301, 0.3473], ["N", 0.6504, 0.6368, 0.7267], ["O", 0.8829, 0.3722, 0.7702], ["O", 0.3654, 0.5192, 0.612], ["O", 0.1084, 0.0501, 0.3365], ["Zr", 0.2973, 0.912, 0.8076], ["O", 0.1455, 0.5921, 0.7014], ["Al", 0.7758, 0.5851, 0.7295], ["Al", 0.1463, 0.7965, 0.4252], ["O", 0.603, 0.6629, 0.5128], ["N", 0.037, 0.4617, 0.6064], ["N", 0.348, 0.7619, 0.6343], ["Al", 0.1668, 0.231, 0.6438], ["Zr", 0.3489, 0.2111, 0.7373], ["O", 0.9779, 0.3478, 0.2309], ["Zr", 0.9848, 0.0136, 0.7054], ["N", 0.8561, 0.258, 0.6807], ["O", 0.3619, 0.5682, 0.457], ["O", 0.8074, 0.8385, 0.473], ["O", 0.2046, 0.9674, 0.4295], ["O", 0.9077, 0.4357, 0.5128], ["Zr", 0.5609, 0.1286, 0.8052], ["O", 0.9663, 0.168, 0.4312], ["O", 0.5407, 0.7938, 0.4356], ["O", 0.4643, 0.9951, 0.4624], ["Al", 0.7618, 0.3911, 0.3497], ["O", 0.8165, 0.7241, 0.3189], ["Zr", 0.1502, 0.215, 0.2966], ["O", 0.057, 0.3114, 0.5309], ["O", 0.6662, 0.1944, 0.4971], ["O", 0.9807, 0.0583, 0.5066], ["Al", 0.8718, 0.0028, 0.4472], ["O", 0.431, 0.394, 0.7313], ["Zr", 0.2459, 0.7101, 0.3341], ["O", 0.234, 0.4112, 0.2625], ["N", 0.3452, 0.7182, 0.8014], ["O", 0.3528, 0.5786, 0.7144], ["Zr", 0.2144, 0.5448, 0.6348], ["O", 0.2174, 0.2053, 0.4722], ["O", 0.5504, 0.4514, 0.6237], ["O", 0.2887, 0.2631, 0.6012], ["O", 0.1037, 0.7603, 0.6265], ["Zr", 0.5387, 0.8497, 0.8137], ["N", 0.7201, 0.0093, 0.4637], ["O", 0.3698, 0.9982, 0.6102], ["O", 0.3113, 0.3378, 0.3493], ["N", 0.3244, 0.5863, 0.3577], ["O", 0.948, 0.884, 0.6438], ["Zr", 0.9598, 0.3026, 0.3905], ["Al", 0.8604, 0.3872, 0.2449], ["O", 0.6403, 0.1899, 0.7285], ["Zr", 0.5926, 0.5926, 0.8106], ["N", 0.387, 0.1161, 0.7967], ["O", 0.3181, 0.2258, 0.2608], ["Al", 0.48, 0.6509, 0.3983], ["Zr", 0.7544, 0.0802, 0.7209], ["O", 0.0452, 0.4915, 0.4211], ["O", 0.7276, 0.9308, 0.5603], ["Zr", 0.8578, 0.1654, 0.2821], ["N", 0.248, 0.72, 0.4241], ["Zr", 0.6388, 0.5721, 0.3372], ["Al", 0.0443, 0.8045, 0.7689], ["O", 0.8682, 0.5408, 0.8891], ["N", 0.9423, 0.6808, 0.7231], ["O", 0.3449, 0.0552, 0.3374], ["Al", 0.2185, 0.5414, 0.4218], ["O", 0.7818, 0.3302, 0.4127], ["O", 0.4969, 0.511, 0.2892], ["N", 0.4528, 0.4191, 0.5093], ["Al", 0.661, 0.7838, 0.7051], ["N", 0.4336, 0.9524, 0.7427], ["Al", 0.8778, 0.7443, 0.49], ["O", 0.5528, 0.0034, 0.3607], ["O", 0.9494, 0.819, 0.5496], ["Al", 0.7639, 0.3108, 0.5417], ["O", 0.8256, 0.6104, 0.6106], ["O", 0.3972, 0.2336, 0.4129], ["Al", 0.7814, 0.3353, 0.7148], ["Zr", 0.9091, 0.9269, 0.3013], ["N", 0.0011, 0.8482, 0.2578], ["O", 0.7343, 0.5376, 0.7954], ["O", 0.4162, 0.5205, 0.8182], ["O", 0.3673, 0.8478, 0.2916], ["Zr", 0.9561, 0.6845, 0.298], ["N", 0.1217, 0.7925, 0.3515], ["Al", 0.6039, 0.5421, 0.4754], ["O", 0.438, 0.1944, 0.678], ["Zr", 0.342, 0.3736, 0.432], ["Zr", 0.3932, 0.8112, 0.4751], ["Zr", 0.4456, 0.3035, 0.5694], ["Zr", 0.4805, 0.5302, 0.6781], ["O", 0.0259, 0.9344, 0.7601], ["Al", 0.0656, 0.459, 0.5363], ["O", 0.1906, 0.8136, 0.7345], ["Al", 0.3096, 0.5513, 0.7869], ["O", 0.6618, 0.3433, 0.5785], ["O", 0.7648, 0.5781, 0.4773], ["O", 0.7033, 0.3034, 0.8368], ["O", 0.1585, 0.4248, 0.7899], ["O", 0.6206, 0.0074, 0.6587], ["Al", 0.4239, 0.0183, 0.5367], ["Al", 0.7028, 0.0645, 0.5314], ["Al", 0.0813, 0.2223, 0.4828], ["O", 0.1161, 0.5749, 0.2903], ["O", 0.5496, 0.9948, 0.5579], ["O", 0.8037, 0.2, 0.5684], ["O", 0.9996, 0.7182, 0.4592], ["Al", 0.7347, 0.4593, 0.8521], ["O", 0.7904, 0.9349, 0.7038], ["O", 0.8509, 0.9445, 0.3791], ["O", 0.1358, 0.3526, 0.6677], ["Al", 0.2977, 0.1192, 0.4603], ["H", 0.6549, 0.1853, 0.2469], ["H", 0.3554, 0.2875, 0.2326], ["H", 0.472, 0.1256, 0.2379], ["H", 0.0778, 0.9013, 0.2347], ["H", 0.7849, 0.325, 0.8168], ["H", 0.5325, 0.4206, 0.8983], ["H", 0.9398, 0.614, 0.8746], ["H", 0.4618, 0.9666, 0.8939]]}, "definitions": "The barrier for holes is the channel's valence edge less the insulator's, and that for electrons is the insulator's conduction edge less the channel's. By our own rule, the glass's valence edge passes over one filled level for every 20 anions, which in oxides usually puts it 0.2 to 0.7 eV under the highest, and with nitrogen can put it further. Its conduction edge passes over up to as many empty levels that are spread over fewer than ten atoms.", "run_times": ["r²SCAN and HSE06 on the channel in our DFT code, 2 runs (3 to 12 atoms): 17 to 235 s each on 16 vCPUs (AMD EPYC, Intel Xeon).", "melt, quench and vibrations of the glass with PET-MAD, 6 runs (114 atoms): 2,313 to 2,635 s each on 4 vCPUs (AMD EPYC).", "r²SCAN relaxation of the glass in our DFT code, 6 runs (114 atoms): 119 to 658 s each on 16 vCPUs (AMD EPYC).", "levels of the glass in our DFT code, once with HSE06 and twice with dielectric-dependent PBE0, 6 runs (114 atoms): 182 to 425 s each on 16 vCPUs (AMD EPYC, Intel Xeon).", "melt and quench of the film with PET-MAD, 16 runs (167 atoms): 1,622 to 3,018 s each on 4 vCPUs (AMD EPYC, Intel Xeon).", "relaxation of the sheet on the film with PET-MAD and D3, 16 runs (203 atoms): 505 to 821 s each on 4 vCPUs (AMD EPYC).", "r²SCAN+rVV10 relaxation of the stack in our DFT code, 16 runs (203 atoms): 122 to 221 s each on 16 vCPUs (AMD EPYC, Intel Xeon)."]}